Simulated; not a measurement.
{"material": "rutile TiO₂ with 1 Zr for Ti in 16 formula units, stress-free", "wanted": "its permittivity, soft modes and gap, as a capacitor's dielectric", "series": ["rutile TiO₂ with n times 1 Zr for Ti, in the lowest arrangement found, stress-free: the share changes", "rutile TiO₂ with n times 1 Zr for Ti, with its cations in a quasi-random order, stress-free: the share changes", "rutile TiO₂ with 1 M for Ti in 16 formula units, stress-free: M changes"], "method": "Plane-wave PAW DFT in VASP 6.6.1 (a patched build, r10), at 0 K and without spin, in a neutral periodic cell, Ti₁₅ZrO₃₂. It has a cutoff of 600 eV, mostly the GW potentials, a correction for Pulay stress, and 8 k-points, moved a quarter of a step off Γ. The learned potential PET-MAD searched for distortions from 34 shaken starts, and PBEsol relaxed its lowest minimum. Each functional relaxed the atoms and the lattice itself, and went on downhill wherever a vibration at Γ was unstable, alone or with a strain, whose stiffness was taken from the learned potential. So only distortions with this cell's period were tried. Force constants are by central differences: along all 141 directions in PBEsol, and along the soft and polar ones (23 in r²SCAN+rVV10 and 23 in the LDA) in the others, with PBEsol's between the rest. Optical permittivities and Born charges are by perturbation theory, which VASP doesn't have for meta-GGAs. So each permittivity that is labelled r²SCAN+rVV10 has that functional's structure and forces, but PBEsol's optical part and Born charges on that structure. For fields of 1 MV/cm, the atoms are relaxed at fixed strain under the field's forces on their zero-field Born charges, with the symmetry that the field leaves. Gaps are on a finer mesh through Γ. A hybrid's is for the r²SCAN+rVV10 structure, as PBEsol's gap there plus the hybrid's change from it on a coarse mesh. The dielectric-dependent hybrid is PBE0 with its share of exact exchange set to 1 over PBEsol's mean optical permittivity there.", "definitions": "Permittivities are relative and at fixed strain, for one domain with classical ions at 0 K, and have no part from moving walls, hopping defects or carriers. a, b and c are the conventional axes of the ideal rutile structure, as this cell deforms them. Where it shears them, values along a, b and c are along the three perpendicular directions that lie nearest to them. A mean is a third of the trace. A numerical range is for every force constant being 0.1 eV/Å² stiffer or softer, and a permittivity is given as over a value where a direction that carries a dipole is too flat to resolve. The permittivity between two fields is the change in electric displacement over the change in field, each applied to the relaxed cell. An axis's soft mode is the lowest transverse vibration that gives at least a tenth of the ions' permittivity along it, or else the one that gives most. Where several give about a tenth, a slight change in the forces can change which that is. A negative frequency is an imaginary one. A polar distortion is one that allows a polarisation which the ions on their ideal sites wouldn't, and may be only a dopant's off-centring. Shifts are from the nearest ideal sites, less the anions' mean shift. Their polarisation has no part from the electrons, and includes that of the atoms that move around a dopant or vacancy, which isn't ferroelectricity. Space groups hold within 0.012 Å, and coordinations are Hoppe's effective ones. A cell's framework is the bonds of the cations on Ti's sites, up to 1.3 times each one's mean length. The cell counts as its phase while it keeps most of the ideal framework's bonds, gains few others, and keeps roughly its shape, so it may be tilted, distorted, or rebuilt around a dopant.", "known_errors": ["Against measurements, where the first method is judged by marks that were set beforehand. In these checks alone, a cell with any polar distortion counts as having a 1/ε of 0, since none of the measured crystals is ferroelectric.", "1/ε of rutile, anatase, SnO₂ and GeO₂ at room temperature, in r²SCAN+rVV10, PBEsol and the LDA: 7 values are off by a mean 27%, 31% and 21%, or with signs −23%, −31% and −19% (mark 20%). That misses.", "1/ε of rutile, titanates and BaZrO₃ under 50 K, in r²SCAN+rVV10, PBEsol and the LDA: 6 values are off by a mean 32%, 49% and 31%, or with signs −27%, −49% and −2.7% (mark 20%). That misses.", "1/ε between undoped oxides or their axes, in r²SCAN+rVV10, PBEsol and the LDA: 20 changes are off by 23%, 24% and 26% of their mean size (mark 50%); the sign is right in 20, 20 and 20 of 20 (mark 80%). That passes. Scored again afterwards, with each polar cell's own permittivity: 20 changes are off by 24%, 26% and 26% of their mean size; the sign is right in 20, 19 and 20 of 20.", "1/ε with doping or alloying, in rutile, perovskites and MgO, where Al in rutile has only a sign, in r²SCAN+rVV10, PBEsol and the LDA: 7 changes are off by 132%, 122% and 136% of their mean size (mark 50%); the sign is right in 8, 5 and 7 of 10 (mark 80%). That misses. Scored again afterwards, with each polar cell's own permittivity: 7 changes are off by 62%, 72% and 63% of their mean size; the sign is right in 8, 6 and 7 of 10.", "SrTiO₃'s permittivity between ±1 MV/cm at room temperature, from a fit that is probably extrapolated, and which of two directions in rutile a field lowers more, in r²SCAN+rVV10, PBEsol and the LDA: 1 value is off by 39%, 54% and 17%, or with signs 39%, 54% and 17% (mark 30%); the sign is right in 1, 1 and 1 of 1 (mark 100%). That misses.", "Undoped oxides' soft modes at room temperature, in r²SCAN+rVV10, PBEsol and the LDA: 11 values are off by a mean 17%, 27% and 15%, or with signs −14%, −27% and −9% (mark 15%). That misses.", "Undoped oxides' lattice constants at room temperature, in r²SCAN+rVV10, PBEsol and the LDA: 12 values are off by a mean 0.2%, 0.3% and 1.2%, or with signs −0.2%, −0.3% and −1.2% (mark 0.5%). That passes.", "Undoped oxides' optical permittivity, which for the first method is PBEsol's on its structure, in r²SCAN+rVV10, PBEsol and the LDA: 7 values are off by a mean 15%, 16% and 15%, or with signs 15%, 16% and 15% (mark 10%). That misses.", "Undoped oxides' gaps, mostly optical ones, in HSE06, the dielectric-dependent hybrid, r²SCAN+rVV10, PBEsol and the LDA: 18 values are off by a mean 8%, 6%, 29%, 42% and 40%, or with signs −2.6%, 3.0%, −29%, −42% and −40% (mark 10%); 11 changes are off by 38%, 20%, 38%, 48% and 43% of their mean size (mark 50%); the sign is right in 10, 11, 10, 9 and 10 of 11 (mark 80%). That passes.", "Undoped rutile TiO₂ is much too soft here. Its permittivity in r²SCAN+rVV10 is about 270 along a and 440 along c, against a measured 90 and 167 at room temperature, and 115 and 251 at 4 K (Samara and Peercy). So it probably turns polar too readily with strain or dopants. In PBEsol even the stress-free crystal distorts, by its vibration at (½, ½, ¼), which the real one doesn't.", "A ferroelectric cell's permittivity is that of one frozen domain. So a dopant or strain that makes it more polar can lower it here, and yet raise it at room temperature, by bringing the Curie point nearer. No such permittivity has a check against measurements.", "A finer k-mesh moved a soft mode's force constant by up to 0.1 eV/Å² in rutile, anatase and SrTiO₃, which is about 3% of a permittivity of 100, and 30% of one of 1,000. Equivalent axes can differ by as much. Four cases were repeated whole on finer meshes, which moved their gaps by under 1%.", "In the first 63 repeats in Quantum ESPRESSO, with other potentials, PBEsol's 1/ε differed by a median 3%. Soft crystals differed more: KTaO₃'s permittivity was about 330 here and 2,500 there, and BaO's 109 and 75.", "A doped cell is one arrangement, and not an average over them. So the arrangement, and the cell's shape, can decide the sign of a change, and of a trend with the share.", "The learned potential slightly favours polar forms. Of the first 135 cells that were searched again from another seed, two ended lower, by 1 and 4 meV per formula unit. "], "doubts": ["Some of these results are doubtful; see the notes after them."], "principal_static_permittivities": {"LDA": [254, 320, 610]}, "its_share_of_the_ions'_permittivity": {"LDA": [0.19, 0.19, 0.56]}, "gap_eV": {"LDA": 1.87, "HSE06": 3.41, "dielectric-dependent hybrid": 3.04}, "dielectric-dependent_hybrid's_share_of_exact_exchange": 0.13, "space_group": {"r²SCAN+rVV10": "Fmmm", "PBEsol": "Fmm2, with a polar distortion", "LDA": "Fmmm"}, "a_b_c_A": {"LDA": [4.567, 4.567, 2.94]}, "angles_deg": {"LDA": [90.0, 90.0, 90.1]}, "volume_per_formula_unit_A3": {"LDA": 30.67}, "polarisation_of_the_ions'_shifts_by_formal_charges_uC_per_cm2": {"LDA": 0.0}, "a_further_search": "A search three times as long as the first, from another seed, ended no more than 0.5 meV per formula unit lower in PBEsol.", "notes_on_the_results": {"doubts": ["In r²SCAN+rVV10 and PBEsol a vibration that carries a dipole is so soft that the static permittivity along b (the most polarisable axis in PBEsol) is uncertain by more than 20%.", "The functionals differ more than twofold on the static permittivity along b (the most polarisable axis in PBEsol).", "The cell has a polar distortion in PBEsol but not in r²SCAN+rVV10 and the LDA, so their static permittivities lie on opposite sides of a polar instability.", "In PBEsol the cell is polar, so its permittivity may be a frozen ferroelectric's, and far from that at room temperature.", "In r²SCAN+rVV10 a vibration is so flat that the space group, and the directions of any tilts or polarisation, aren't settled."]}, "run_times": ["a search with the learned potential PET-MAD, 5 runs (48 atoms): 104 to 305 s each on 16 vCPUs (AMD EPYC).", "PBEsol relaxation in VASP, 9 runs (48 atoms): 100 to 965 s each on 32 vCPUs (AMD EPYC, Intel Xeon).", "PBEsol forces on displaced atoms in VASP, 10 runs (48 atoms): 1,004 to 2,523 s each on 32 vCPUs (AMD EPYC, Intel Xeon).", "r²SCAN+rVV10 relaxation in VASP, 6 runs (48 atoms): 534 to 1,904 s each on 32 vCPUs (AMD EPYC, Intel Xeon).", "PBEsol permittivity and Born charges by perturbation theory in VASP, 3 runs (48 atoms): 1,996 to 8,657 s each on 32 vCPUs (AMD EPYC, Intel Xeon).", "r²SCAN+rVV10 forces on displaced atoms in VASP, 9 runs (48 atoms): 940 to 1,714 s each on 32 vCPUs (AMD EPYC, Intel Xeon).", "r²SCAN+rVV10 relaxation under constant forces in VASP, 3 runs (48 atoms): 1,592 to 2,687 s each on 32 vCPUs (AMD EPYC).", "r²SCAN+rVV10 levels on a fine mesh in VASP (48 atoms): 1,834 s on 32 vCPUs (AMD EPYC).", "PBEsol relaxation under constant forces in VASP, 3 runs (48 atoms): 417 to 1,349 s each on 32 vCPUs (AMD EPYC).", "PBEsol levels on a fine mesh in VASP, 5 runs (48 atoms): 666 to 1,049 s each on 32 vCPUs (AMD EPYC).", "LDA relaxation in VASP, 4 runs (48 atoms): 151 to 999 s each on 32 vCPUs (AMD EPYC).", "LDA forces on displaced atoms in VASP, 4 runs (48 atoms): 711 to 1,237 s each on 32 vCPUs (AMD EPYC, Intel Xeon).", "LDA permittivity and Born charges by perturbation theory in VASP (48 atoms): 3,050 s on 32 vCPUs (AMD EPYC).", "LDA relaxation under constant forces in VASP, 2 runs (48 atoms): 495 to 1,318 s each on 32 vCPUs (AMD EPYC).", "LDA levels on a fine mesh in VASP (48 atoms): 725 s on 32 vCPUs (AMD EPYC).", "HSE06 single point in VASP, 4 runs (48 atoms): 1,661 to 2,029 s each on 32 vCPUs (AMD EPYC, Intel Xeon).", "dielectric-dependent hybrid single point in VASP (48 atoms): 1,336 s on 32 vCPUs (AMD EPYC).", "forces on displaced atoms in VASP, with no result as it passed its time limit: 9,004 s on 32 vCPUs (Intel Xeon)."]}